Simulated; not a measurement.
{"formula": "CsNa4Br5", "space_group": "C2/m", "property": "band gap", "method": {"name": "HSE06, without phonons or spin–orbit coupling, but for the values that name the coupling", "program": "dft"}, "notes": ["The change that spin–orbit coupling makes to the gap is from HSE06 made self-consistent with it."], "values": {"band_gap_eV": 5.21, "gap_type": "direct", "valence_top_at": "Γ", "conduction_bottom_at": "Γ", "least_direct_gap_eV": 5.21, "band_gap_with_spin_orbit_eV": 5.04, "least_direct_gap_with_spin_orbit_eV": 5.04}, "structure": {"cell": {"a": 14.057, "b": 4.269, "c": 11.438, "beta": 118.1}, "sites": [["Cs", "2a", 0, 0, 0], ["Na", "4i", 0.1878, 0, 0.7551], ["Na", "4i", 0.4039, 0, 0.5951], ["Br", "2c", 0, 0, 0.5], ["Br", "4i", 0.2074, 0, 0.3288], ["Br", "4i", 0.3903, 0, 0.1462]], "relaxed_in": "r²SCAN+rVV10", "starting_structure": "a calculated one from the Alexandria database"}, "ground_state": {"method": "r²SCAN+rVV10", "program": "dft", "energy_above_hull_meV_per_atom": 54, "band_gap_eV": 4.6, "magnetic_order": "none"}, "notes_on_the_results": {"on_the_method": {"known_error": "In our tests on ten ionic halides to which it gave 4 to 6 eV, HSE06 was 1.1 to 2.6 eV narrower than the measured band gap."}}, "run_times": {"this_property": ["HSE06 single point with band energies (10 atoms, 24 k-points, bands at 3 k-points): 12 s on 16 vCPUs (Intel Xeon).", "r²SCAN+SOC single point with band energies (10 atoms, 20 k-points, with a search for the band edges over many further k-points): 7 s on 16 vCPUs (AMD EPYC).", "HSE06+SOC single point (10 atoms, 24 k-points): 66 s on 16 vCPUs (Intel Xeon).", "r²SCAN single point, 2 runs (10 atoms): 6 s (36 k-points) and 11 s (135 k-points) on 4 vCPUs (Intel Xeon).", "r²SCAN single point with band energies (10 atoms, 36 k-points, bands at 83 k-points): 8 s on 16 vCPUs (Intel Xeon).", "r²SCAN single point with band energies (10 atoms, 36 k-points, bands at 5 k-points): 6 s on 4 vCPUs (Intel Xeon).", "Together these used 26 vCPU-minutes."]}}